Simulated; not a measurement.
{"formula": "HgZnSe2", "space_group": "Pmn2_1", "property": "refractive index and optical absorption", "method": {"name": "r²SCAN+rVV10 by independent particles, moved to HSE06's gap, without excitons, local fields, phonons or spin–orbit coupling", "program": "dft", "known_error": "In our tests on 54 crystals with direct gaps over 1.2 eV, it missed the refractive index measured below the gap by 3% on average, while Abbe numbers were about a quarter too high, and absorption near the edge was often only half the measured."}, "caution": "Some of these results are doubtful; see the notes after them.", "structure": {"cell": {"a": 4.133, "b": 8.349, "c": 5.893}, "sites": [["Hg", "2a", 0, 0.1431, 0], ["Zn", "2a", 0, 0.6184, 0.0017], ["Se", "2a", 0, 0.3952, 0.7301], ["Se", "2a", 0, 0.864, 0.7813]], "relaxed_in": "r²SCAN+rVV10", "starting_structure": "a calculated one from the Alexandria database"}, "values": {"refractive_index_at_long_wavelengths": 2.86, "electronic_permittivity": 8.16, "refractive_index_at_589_nm": 3.0, "refractive_index_at_589_nm_by_polarisation": {"along a": 2.96, "along b": 3.05, "along c": 2.99}, "birefringence_at_long_wavelengths": 0.059, "birefringence_at_589_nm": 0.088, "abbe_number": null, "onset_of_direct_absorption_at_1_per_μm_eV": 0.98, "onset_above_band_gap_eV": 0.11, "onset_of_direct_absorption_at_10_per_μm_eV": 2.3, "direct_absorption_at_589_nm_per_μm": 8.4, "efficiency_of_an_ideal_solar_cell_0.5_μm_thick_by_direct_absorption_percent": 26.4}, "ground_state": {"method": "r²SCAN+rVV10", "program": "dft", "energy_above_hull_meV_per_atom": 24, "magnetic_order": "none"}, "notes_on_the_results": {"notes": ["Every transition is moved up by 0.53 eV, which makes the least direct gap 0.87 eV, as in HSE06. That is also its band gap.", "The transition across r²SCAN+rVV10's least direct gap, at Γ, is allowed: its Kane energy 2|p|²/m is 2.77 eV, as a mean over polarisations (8.3 along a, 0.00 along b and 0.00 along c). Another strong transition lies only 0.12 eV higher, and isn't counted.", "Some polarisation reaches 1 per μm at 0.89 eV, and at 1.08 eV all of them do, a spread of 0.19 eV. By axis, it is first reached at 0.89 eV along a, 1.01 eV along b and 1.08 eV along c.", "Up to 8 eV, the mean ε₂, smoothed, has peaks of 7.1 at 3.6 eV and 11 at 6.3 eV.", "Light of 589 nm lies above the direct gap, so the index there is the real part of a complex one, which we haven't tested and which can change fast with the wavelength. The mean index rises by 0.1020 from 656 to 486 nm, for an Abbe number of 19.6, which doesn't count, since the crystal absorbs at or near those wavelengths.", "Sunlight (AM1.5G) offers 52.1 mA/cm² above the band gap of 0.87 eV, of which a film 500 nm thick on a mirror, with no reflection at its front, absorbs 49.1. With only the radiative loss of a perfect absorber with that gap, a film's efficiency would be 26.4%. That is as uncertain as the absorption near the edge.", "The shift exceeds the gap that it corrects, so the strength of the absorption near the edge is uncertain. If p, d or f levels of Hg form a band edge, spin–orbit coupling mixes them, which can shrink the spread between polarisations.", "Spin–orbit coupling, which is left out, narrows the least direct gap by 0.09 eV, and may move the onsets by as much.", "The onsets share the error of HSE06's gap. In our tests on 27 semiconductors to which it gave under 1 eV, HSE06 missed the measured gap by 0.2 eV on average.", "The remaining notes are on the crystal's structure and ground state.", "Another structure of this formula, one from Alexandria in space group I-42d, lies 7 meV per atom below the crystal.", "In r²SCAN+rVV10, a gap as narrow as this crystal's is often half the real one, or less."]}, "run_times": {"this_property": ["HSE06 single point with band energies (8 atoms, 108 k-points, bands at 1 k-point): 42 s on 16 vCPUs (AMD EPYC).", "r²SCAN+rVV10 single point with independent-particle optics, 2 runs (8 atoms, 144 k-points): 31 s (1 k-point for the optics, 11 empty bands) and 5.8 min (38 empty bands) on 4 vCPUs (AMD EPYC).", "Together these used 37 vCPU-minutes."]}}